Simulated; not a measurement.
{"formula": "Sr3Pd3Au", "space_group": "C2/m", "property": "Bader charges", "method": {"name": "r²SCAN, with Bader's analysis of the density", "program": "our DFT code", "known_error": "In our tests on over 100 crystals, our DFT code's and VASP's mean charges of an element differed by 0.01 e in the median, and by about 0.3 e at most, in perchlorates, where our DFT code's match a calculation with all the electrons."}, "notes": ["Sites are numbered by element in the order of the structure's list, and are given only where an element's atoms differ by 0.05 e or more.", "A Bader charge is not an oxidation state: in a salt it's usually smaller, and in an alloy it also counts how the atoms share the space.", "Our own script averages the atoms' charges, and gives any maximum of the density on a bond between two like atoms of a non-metal or metalloid to those atoms.", "Electrons between the atoms, as in an electride, count as an atom's unless the density has a maximum there.", "The values leave out spin–orbit coupling."], "values": {"mean_charges_e": {"Sr": 1.35, "Pd": -1.06, "Au": -0.88}, "charges_of_unlike_sites_e": {"Sr1": 1.42, "Sr2": 1.3, "Sr3": 1.34, "Pd1": -0.71, "Pd2": -1.31, "Pd3": -1.16}, "mean_basin_volumes_Å3": {"Sr": 20.4, "Pd": 31.3, "Au": 29.1}}, "structure": {"cell": {"a": 11.309, "b": 4.428, "c": 15.817, "beta": 111.6}, "sites": [["Sr", "4i", 0.0667, 0, 0.399], ["Sr", "4i", 0.1006, 0, 0.9245], ["Sr", "4i", 0.2556, 0, 0.2254], ["Pd", "4i", 0.3835, 0, 0.4419], ["Pd", "4i", 0.3909, 0, 0.9248], ["Pd", "4i", 0.4609, 0, 0.7766], ["Au", "4i", 0.2439, 0, 0.6267]], "relaxed_in": "r²SCAN", "starting_structure": "a calculated one from the Alexandria database"}, "ground_state": {"method": "r²SCAN", "program": "our DFT code", "energy_above_hull_meV_per_atom": 76, "magnetic_order": "none"}, "run_times": {"this_property": ["Our DFT code, r²SCAN single point with Bader charges (14 atoms, 288 k-points): 33 s on 16 vCPUs (Intel Xeon)."]}}